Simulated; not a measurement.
{"formula": "Zr6C5", "space_group": "C2/c", "property": "optical response and colour of a metal", "method": {"name": "r²SCAN", "program": "dft", "known_error": "In our tests on 21 metals, its reflectance near 633 nm missed the measured one by 4 percentage points in the median, but by 19 to 28 in copper, TiN and AuAl₂, and in an earlier test by 38 in VN."}, "notes": ["The spectrum is that of independent particles, without local fields or spin–orbit coupling. The free electrons' damping isn't calculated, but taken as 0.1 eV. The transitions between bands are smeared by 0.1 eV, and their lifetimes, which would smooth peaks and dips, are left out.", "A reflectance is a flat surface's at normal incidence, and the colour is that of its mirror reflection in daylight. They and ε are means over polarisations. The film is free-standing and has that mean ε, and the sunlight is AM1.5G. The sphere is far smaller than the wavelength, and a value for a range is a mean over photon energy.", "The lowest plasmon is taken as the first energy at which ε₁ rises through zero with an ε₂ under 2, or under 5 if that zero is sharp. The strongest peak of energy loss can lie far higher. Over 8 eV ε₁ often grazes zero, so the plasmon can be many eV wide, and another zero could have counted. Its energy hasn't been tested against measurement."], "values": {"unscreened_plasma_energy_of_free_electrons_eV": 3.19, "least_unscreened_plasma_energy_over_polarisations_eV": 2.72, "polarisation_of_plasmon_and_onset": "in the direction in which the crystal conducts best", "lowest_plasmon_eV": 19.61, "interband_onset_eV": null, "reflectance_percent": {"450 nm": 44, "550 nm": 44, "633 nm": 42, "650 nm": 42}, "permittivity_at_633_nm": {"ε1": 7.9, "ε2": 14}, "interband_ε2": {"0.5 eV": 33, "0.75 eV": 26, "1 eV": 22, "1.25 eV": 15, "1.5 eV": 13, "2 eV": 14, "3 eV": 11, "5 eV": 9.5}, "colour_CIELAB": {"L*": 72, "a*": -1, "b*": 0, "C*": 1}, "sunlight_absorbed_by_an_opaque_piece_percent": 53, "daylight_through_a_10_nm_film_percent": 30, "width_of_hyperbolic_range_eV": 0.0, "absorption_of_a_small_sphere_in_water_um2_per_um3": {"400 to 700 nm": 14, "700 to 1350 nm": 7.3}, "mean_interband_ε2_from_800_to_2500_nm": 21}, "structure": {"cell": {"a": 5.778, "b": 10.017, "c": 11.072, "beta": 100.09}, "sites": [["Zr", "8f", 0.1092, 0.0838, 0.123], ["Zr", "8f", 0.1303, 0.4092, 0.1187], ["Zr", "8f", 0.1319, 0.2417, 0.6232], ["C", "4c", 0.25, 0.25, 0], ["C", "4e", 0, 0.2501, 0.25], ["C", "4e", 0, 0.9168, 0.25], ["C", "8f", 0.2474, 0.0841, 0.5001]], "relaxed_in": "r²SCAN", "starting_structure": "a calculated one from the Open Quantum Materials Database"}, "ground_state": {"method": "r²SCAN", "program": "dft", "energy_above_hull_meV_per_atom": 0, "magnetic_order": "none"}, "notes_on_the_results": {"notes": ["The free electrons' plasma energy is 3.19 eV (3.5 along a, 3.3 along b and 2.7 perpendicular to the ab plane). The plasmon is given for light polarised in the direction in which the crystal conducts best. That polarisation's ε₁ first rises through zero at 1.05 eV, but with an ε₂ of 18 that is too damped to count as a plasmon. The lowest zero that is sharp, or has little loss, is the plasmon at 19.61 eV.", "For light polarised in the direction in which the crystal conducts best, the ε₂ of the transitions between bands is already over 1 at 0.3 eV, the lowest energy that is looked at, so no onset is given. A clear window, in which it stays under 1 just above the plasmon, is looked for only where the plasmon lies under 5 eV.", "At 633 nm, depending on the polarisation, the reflectance runs from 41 to 44%, a contrast of 3 points.", "The absorption of a small sphere of it in water has no strong, clear peak between 0.5 and 5 eV, but rises to 38 μm² per μm³ by 5 eV. The sphere's plasmon needs ε₁ near −3.5 and a small ε₂.", "From 0.83 eV to 1.22 eV, ε₁ is negative for one polarisation and positive for another, and that is the widest of several such stretches. But to count as hyperbolic it has to be larger in size than ε₂ in both, and no such range is 0.05 eV wide. Within that stretch it comes nearest at 1.00 eV, where ε is −2.4 + 22i at 36° from a and 2.9 + 22i at 26° from c."]}, "run_times": {"this_property": ["r²SCAN single point with independent-particle optics (22 atoms, 245 k-points, 157 empty bands): 34 min on 16 vCPUs (AMD EPYC)."]}}